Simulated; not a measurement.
{"formula": "Y4RuRh2", "space_group": "I4/mmm", "property": "relaxed structure and formation energy", "method": {"name": "r²SCAN", "program": "dft", "known_error": "On alloys and other crystals with few anions or none in our tests, it missed measured formation enthalpies by 0.05 eV per atom and volumes by 1.5% on average. Its competing phases and elements may have used any of our builds. Put on one zero, their energies agreed within 0.13 meV per atom in nine of ten, but about one magnetic run in fifty ended in another state."}, "notes": ["A learned potential took the relaxation's first steps, and DFT finished it. No distortion of lower symmetry was looked for, except any that an order of spins or orbitals brings, so the crystal may be unstable against one.", "The hull is built from a list of measured and predicted phases of these elements, in the same method. Most of those were relaxed by a learned potential and then loosely by DFT, which in a few left the potential's cell as it was.", "In our tests the cohesive energies of 22 transition metals missed by 0.4 eV per atom on average, and a compound carries its elements' errors in proportion.", "The states at the Fermi level are averaged over about 0.1 eV.", "The formation energy is relative to hcp Y (ferromagnetic in r²SCAN, unlike the real metal; the moments lower that metal by about 40 meV per Y atom), hcp Ru and fcc Rh.", "Our list of phases has no other structure of this formula, so none was compared."], "structure": {"cell": {"a": 6.786, "c": 6.85}, "sites": [["Y", "8f", 0.25, 0.25, 0.25], ["Ru", "2a", 0, 0, 0], ["Rh", "4c", 0, 0.5, 0]], "relaxed_in": "r²SCAN", "before_relaxation": {"source": "a calculated one from the Alexandria database", "space_group": "I4/mmm", "cell": {"a": 6.807, "c": 6.916}, "sites": [["Y", "8f", 0.25, 0.25, 0.25], ["Ru", "2a", 0, 0, 0], ["Rh", "4c", 0, 0.5, 0]]}}, "values": {"formation_energy_eV_per_atom": -0.577, "energy_above_hull_meV_per_atom": 70, "cohesive_energy_eV_per_atom": 5.39, "band_gap_eV": 0.0, "states_at_fermi_level_per_eV_per_atom": 0.53, "unenhanced_sommerfeld_coefficient_mJ_per_K2_per_mol_of_atoms": 1.24, "density_g_per_cm3": 6.98, "volume_Å3_per_atom": 22.53, "magnetic_order": "none", "dimensions_of_bonding": 3, "is_polar": false, "nearest_neighbours_Å": {"Y–Rh": 2.95, "Y–Ru": 2.95}, "neighbours": {"Y": "2 Ru at 2.95 Å, 4 Rh at 2.95 Å and 6 Y (4 at 3.39 and 2 at 3.42 Å)", "Ru": "8 Y at 2.95 Å and 4 Rh at 3.39 Å", "Rh": "8 Y at 2.95 Å, 2 Ru at 3.39 Å and 2 Rh at 3.42 Å"}, "lowest_mixture_of_other_formulas": [{"formula": "Y3RuRh2", "space_group": "Cmmm", "share_of_atoms": 0.536, "formation_energy_eV_per_atom": -0.706, "structure_is_from": "Alexandria"}, {"formula": "Y5Rh3", "space_group": "P4/ncc", "share_of_atoms": 0.286, "formation_energy_eV_per_atom": -0.737, "structure_is_by_analogy": true}, {"formula": "Y7Ru3", "space_group": "Pnma", "share_of_atoms": 0.179, "formation_energy_eV_per_atom": -0.326, "structure_is_by_analogy": true}], "energy_above_that_mixture_meV_per_atom": 70}, "notes_on_the_results": {"notes": ["No lower state came from starting with parallel or opposed spins."]}, "run_times": {"relaxation_and_ground_state": ["The learned potential PET-MAD, first guess at the structure, which DFT may not use (7 atoms): 13 s on 4 vCPUs (AMD EPYC).", "r²SCAN single point, 11 runs: from 7 s (7 atoms, 192 k-points, light settings) to 46 s (14 atoms, 96 k-points, spin-polarised, light settings) on 4 vCPUs, summing to 3.8 min.", "r²SCAN relaxation (7 atoms, 256 k-points, 4 steps): 16 s on 4 vCPUs (Intel Xeon).", "r²SCAN single point with band energies (7 atoms, 256 k-points, bands at 145 k-points): 20 s on 4 vCPUs (AMD EPYC).", "Together these used 18 vCPU-minutes."]}}